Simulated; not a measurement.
{"formula": "CaTiSiO5", "space_group": "C2/c", "property": "point defect", "of": {"defect": "Al on Ti's site"}, "method": {"name": "HSE06 supercell at one k-point, with the atoms held where r²SCAN left them after a search in PBEsol, and corrected for its size", "program": "VASP 6.6.1, with our DFT code for the band gap and the permittivities, and pydefect 0.10.1 for the correction"}, "notes": ["Charges from +3 to −1 were calculated, in a supercell of 80 atoms whose images lie 9.9 Å apart. There, at one mean-value k-point, away from Γ, VASP relaxed 16 defect structures with PBEsol, and then, with r²SCAN, the best at each charge that the defect held. A relaxation stops, often at its first step in the second functional, once it is predicted to gain under 4 meV more in the first or 8 meV in the second, and that gain is counted. One that runs out of steps may have up to 50 meV left. The size correction (after Kumagai and Oba) uses a static permittivity of 13 to 191 by axis.", "Only the nearest neighbours are listed, so longer bonds may be left out.", "In such a compound of Ti, HSE06's gap may be too wide as well as too narrow, and the levels' depths err with it.", "The remaining notes are on the crystal's structure and ground state.", "A measured crystal that otherwise matches it is reported with a distortion to a lower symmetry, which the calculated one lacks.", "In a wide-gap oxide of Ti, V, Nb, Ta, Mo or W, the gap in r²SCAN is typically 0 to 15% below the measured edge of absorption, by our tests."], "caution": "Some of these results are doubtful; see the notes after them.", "structure": {"cell": {"a": 6.574, "b": 8.697, "c": 7.038, "beta": 113.81}, "sites": [["Ca", "4e", 0, 0.3296, 0.25], ["Ti", "4a", 0, 0, 0], ["Si", "4e", 0, 0.681, 0.25], ["O", "4e", 0, 0.0702, 0.25], ["O", "8f", 0.1013, 0.2125, 0.6169], ["O", "8f", 0.1853, 0.4352, 0.9102]], "relaxed_in": "r²SCAN", "starting_structure": "a calculated one from the Materials Project"}, "values": {"host_band_gap_eV": 4.69, "stable_charges": null, "transition_levels": [{"charges": "+2/-1", "above_valence_band_eV": null, "below_conduction_band_eV": null}]}, "ground_state": {"method": "r²SCAN", "program": "our DFT code", "energy_above_hull_meV_per_atom": 0, "magnetic_order": "none"}, "notes_on_the_results": {"notes": ["VASP then ran HSE06 on four of the defect's structures and on the perfect cell, with the atoms held. Those are the states that were stable in r²SCAN or might become so, and the hybrid hasn't tested any other charge. The valence-band top is the perfect cell's highest level, moved by r²SCAN's step from its k-point to the true top, and the gap of 4.7 eV is HSE06's by our DFT code.", "The study in r²SCAN has these doubts. The closed shell at a charge of +1 came out unstable beside a stable open one, from whose structure it wasn't started. So a lower form or spin of it may have been missed, and its energy and levels aren't settled. The hybrid ran only on its structures, so a level beside a charge of +1 isn't settled here either.", "As the Fermi level rises through the gap, the defect's charge seems to go from +2 to −1. (+2/−1) isn't settled, and came out 1.23 eV above the valence-band top and 3.46 eV below the conduction-band bottom. It takes more than one electron at once (negative U), and there the charge +1 lies 1.17 eV higher and 0 lies 0.05 eV higher.", "Counting from the valence-band top, the study from r²SCAN's energies, in the same gap, has (+2/0) at 1.06 eV; (0/−1) at 1.22 eV. Not all of that study's levels are settled.", "At a charge of −1, it has 6 O at 1.83 to 1.99 Å, where Ti had 6 O at 1.86 to 2.02 Å. At a charge of +2, with one unpaired electron and 95% of the atoms' spin on two O, it has 5 O at 1.72 to 1.96 Å, where Ti had 6 O at 1.86 to 2.02 Å (of which 1 O is now 2.29 Å away), and lies 0.4 Å off the site, and one O atom has moved 1.0 Å off its site, and two O have formed a bond of 1.35 Å.", "At a charge of +2, HSE06 leaves a force of 1.1 eV/Å, net of any in the perfect cell, on an atom, so that state might gain up to some tenths of an eV by relaxing."], "on_the_method": {"known_error": "Only two deep acceptors' levels were checked, which were 0.06 and 0.13 eV deeper than measured."}}, "run_times": {"this_property": ["Our DFT code, r²SCAN single point (16 atoms, 48 k-points): 8 s on 4 vCPUs (AMD EPYC).", "Our DFT code, HSE06 single point with band energies (16 atoms, 30 k-points, bands at 5 k-points): 61 s on 16 vCPUs (AMD EPYC).", "Our DFT code, r²SCAN single point with band energies (16 atoms, 120 k-points, bands at 4 k-points): 12 s on 4 vCPUs (AMD EPYC).", "Our DFT code, r²SCAN DFPT Γ-point phonons, permittivity and Born charges with their ground state (16 atoms, 48 k-points, further k-points of its own for the field's response): 27 s on 16 vCPUs (AMD EPYC).", "Our DFT code, r²SCAN DFPT Γ-point phonons with their ground state (16 atoms, 245 k-points): 56 s on 16 vCPUs (AMD EPYC).", "pydefect, finite-size charge corrections, 20 runs: 2 to 5 s each on 4 vCPUs (AMD EPYC), summing to 78 s.", "Its runs, timed or not, include those on the perfect crystal, and the semilocal search for the defect's structures."]}}